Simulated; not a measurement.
{"formula": "TbS2", "space_group": "P2_1/c", "property": "Seebeck coefficient against doping and temperature", "of": {"carriers": "electrons"}, "method": {"name": "Boltzmann equation at a constant relaxation time, on r²SCAN's bands with spin–orbit coupling", "program": "VASP 6.6.1 and BoltzTraP2 26.3.1", "known_error": "In our tests on 18 doped crystals with gaps under 1 eV in r²SCAN, it missed 76 measured coefficients by 24 μV/K in the median, and nine in ten by under 100."}, "notes": ["The bands are VASP's, with its own PAW files, since our DFT code can't give spin–orbit coupling with the PAW files that we made to hold 4f in the core. So their gap without the coupling can differ from the ground state's.", "BoltzTraP2 interpolated the bands from 760 k-points that symmetry leaves distinct, and misses further points near the edges by about 3 meV.", "Each mass is that of one parabolic band with as many electrons and the same conductivity or Seebeck coefficient. Those are of the electrons alone, and count the undoped crystal's own among them.", "The values without an axis are for grains of all orientations side by side. In so low a symmetry the axes are the conductivity's principal ones, which are found anew at each doping and temperature.", "While one sign of carrier conducts, the coefficient depends on how the relaxation time changes with energy, and not on its length. The second set of values has scattering in proportion to the density of states, which in doped crystals missed measurements by more, nearly always falling short, and sometimes had the wrong sign.", "The highest power factor is sought among the dopings of 10¹⁷ to 10²¹ per cm³ that give the coefficient the carriers' own sign, and leave the Fermi level within 0.5 eV of the gap.", "Doping only moves the Fermi level in the static crystal's bands, which is crude at 10²¹ per cm³. Phonon drag and polarons are left out, and whether the crystal can be so doped or so heated isn't calculated.", "The remaining notes are on the crystal's structure and ground state.", "Tb is calculated as trivalent, with its 4f electrons held in the core, so their moment and levels are left out. Its PAW file is pslibrary's, regenerated with an added f projector that was set by agreement with VASP."], "caution": "Some of these results are doubtful; see the notes after them.", "structure": {"cell": {"a": 7.911, "b": 3.918, "c": 7.863, "beta": 90.13}, "sites": [["Tb", "4e", 0.2249, 0.2116, 0.3709], ["S", "4e", 0.1315, 0.7385, 0.1256], ["S", "4e", 0.4967, 0.6604, 0.3897]], "relaxed_in": "r²SCAN", "starting_structure": "a calculated one from the Materials Project"}, "values": {"net_doping_per_cm3": [1e+18, 1e+19, 1e+20, 1e+21], "seebeck_coefficient_microvolt_per_K": {"300 K": [-371, -183, -53, null], "600 K": [-440, -265, -101, null], "900 K": [-56, -291, -140, null]}, "seebeck_coefficient_with_scattering_by_density_of_states_microvolt_per_K": {"300 K": [-325, -144, -32, null], "600 K": [-409, -220, -67, null], "900 K": [-329, -263, -98, null]}, "seebeck_coefficient_by_axis_microvolt_per_K": {"best conducting": {"300 K": [-370, -182, -53, null], "600 K": [-427, -265, -101, null], "900 K": [80, -276, -141, null]}, "second": {"300 K": [-372, -184, -54, null], "600 K": [-444, -267, -102, null], "900 K": [-94, -296, -142, null]}, "third": {"300 K": [-370, -182, -52, null], "600 K": [-456, -263, -98, null], "900 K": [-431, -310, -134, null]}}, "conductivity_over_relaxation_time_1e18_per_ohm_m_s": {"300 K": [0.075, 0.75, 7.1, null], "600 K": [0.075, 0.73, 7.0, null], "900 K": [0.24, 0.74, 6.9, null]}, "conductivity_over_relaxation_time_by_axis_1e18_per_ohm_m_s": {"best conducting": {"300 K": [0.09, 0.9, 8.5, null], "600 K": [0.091, 0.88, 8.4, null], "900 K": [0.35, 0.9, 8.2, null]}, "second": {"300 K": [0.085, 0.85, 8.2, null], "600 K": [0.086, 0.83, 8.1, null], "900 K": [0.26, 0.85, 8.0, null]}, "third": {"300 K": [0.05, 0.5, 4.6, null], "600 K": [0.049, 0.48, 4.5, null], "900 K": [0.1, 0.47, 4.4, null]}}, "undoped_seebeck_coefficient_microvolt_per_K": {"600 K": 100, "900 K": 86}, "undoped_seebeck_coefficient_with_scattering_by_density_of_states_microvolt_per_K": {"600 K": -458, "900 K": -302}, "undoped_seebeck_coefficient_by_axis_microvolt_per_K": {"best conducting": {"600 K": 286, "900 K": 224}, "second": {"600 K": 41, "900 K": 44}, "third": {"600 K": -608, "900 K": -447}}, "undoped_conductivity_over_relaxation_time_1e18_per_ohm_m_s": {"600 K": 0.017, "900 K": 0.23}, "undoped_conductivity_over_relaxation_time_by_axis_1e18_per_ohm_m_s": {"best conducting": {"600 K": 0.027, "900 K": 0.36}, "second": {"600 K": 0.018, "900 K": 0.24}, "third": {"600 K": 0.0056, "900 K": 0.075}}, "undoped_carriers_of_each_sign_per_cm3": {"600 K": 1.1e+17, "900 K": 1.6e+18}, "fermi_level_above_the_conduction_band_bottom_eV": {"300 K": [-0.05, 0.03, 0.2, null], "600 K": [-0.15, -0.02, 0.18, null], "900 K": [-0.21, -0.08, 0.16, null]}, "conductivity_mass_in_electron_masses": {"300 K": [0.38, 0.38, 0.4, null], "600 K": [0.38, 0.39, 0.4, null], "900 K": [0.39, 0.4, 0.41, null]}, "seebeck_mass_in_electron_masses": {"300 K": [0.38, 0.38, 0.39, null], "600 K": [0.38, 0.38, 0.39, null], "900 K": [0.39, 0.39, 0.4, null]}, "highest_power_factor_over_relaxation_time_1e10_W_per_m_K2_s": {"300 K": 2.7, "600 K": 7.3, "900 K": 13}, "doping_at_that_power_factor_per_cm3": {"300 K": 2e+19, "600 K": 6e+19, "900 K": 1e+20}, "seebeck_coefficient_at_that_power_factor_microvolt_per_K": {"300 K": -136, "600 K": -130, "900 K": -132}, "gap_of_these_bands_eV": 0.64}, "ground_state": {"method": "r²SCAN", "program": "our DFT code", "energy_above_hull_meV_per_atom": 0, "magnetic_order_without_4f_moments": "none"}, "notes_on_the_results": {"notes": ["The undoped crystal's own electrons and holes change the coefficient by 10 μV/K or more up to 10¹⁸ per cm³ at 600 K and up to 10¹⁹ at 900 K, and the second set's often at heavier doping and lower temperature too. Those values hang on the gap, and on giving electrons and holes the same relaxation time. r²SCAN usually makes a gap too narrow. In our DFT code and without spin–orbit coupling, HSE06 gives these bands a gap of 1.06 eV.", "The bands have a gap of 0.64 eV, against a gap of 0.65 eV without spin–orbit coupling. The 4f electrons of Tb are held in the core. That leaves out their moments, which would scatter the carriers, and their levels, which may lie in the gap and trap them.", "Within 0.3 eV of their bottom, the conduction bands have minima at Γ (one valley).", "The undoped values hang on the gap, and the coefficient above all on the assumption that electrons and holes have the same relaxation time. At 600 and 900 K the two sets disagree even in its sign, so the bands alone don't settle it. At 300 K the gap is too wide for the sums to give them.", "A null Seebeck coefficient at one doping is where the Fermi level would lie over 0.5 eV beyond the gap, which wasn't calculated.", "The remaining notes are on the crystal's structure and ground state.", "At its size, the gap in r²SCAN is typically 20 to 40% too narrow, by our tests, and can be under half the real one."]}, "run_times": {"this_property": ["VASP, r²SCAN single point, 2 runs (12 atoms): 35 s (24 k-points, light settings) and 2.0 min (80 k-points) on 4 vCPUs (AMD EPYC).", "VASP, r²SCAN single point with band energies (12 atoms, 80 k-points, bands at 235 k-points): 6.0 min on 16 vCPUs (AMD EPYC).", "VASP, r²SCAN+SOC single point with band energies, 4 runs (12 atoms, 72 k-points): from 13 min (bands at 52 k-points) to 73 min (bands at 221 k-points) on 16 vCPUs (AMD EPYC), summing to 2.6 h.", "BoltzTraP2, band interpolation and Boltzmann transport (12 atoms, 5 bands, 760 irreducible k-points): 25 s on 4 vCPUs (Intel Xeon).", "BoltzTraP2, band interpolation and search for valleys (12 atoms, 5 bands, 760 irreducible k-points): 20 s on 4 vCPUs (Intel Xeon).", "Together these used 44 vCPU-hours."]}}